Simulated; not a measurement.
{"formula": "C17H12ClNO2", "space_group": "P-1", "property": "relaxed structure and formation energy", "method": {"name": "r²SCAN+rVV10", "program": "dft", "known_error": "On molecular and organic crystals with hydrogen in our tests, none with a Hubbard U, it put 14 formation energies 0.1 eV per atom below their measured enthalpies, and made volumes 5% too small, on average. Its competing phases and elements may have used any of our builds. Put on one zero, their energies agreed within 0.13 meV per atom in nine of ten, but about one magnetic run in fifty ended in another state."}, "notes": ["The hull is built from a list of measured and predicted phases of these elements, in the same method. Most of those were relaxed by a learned potential and then loosely by DFT, which in a few left the potential's cell as it was.", "The formation energy leaves out zero-point energy, which matters with so much hydrogen, and in our tests those of compounds rich in N–H bonds lay 0.06 to 0.19 eV per atom below their measured enthalpies.", "The cohesive energy is relative to free atoms, and not to free molecules.", "An organic compound can lie far above the hull and still keep, since its bonds change only over high barriers.", "The groups are judged by their atoms' distances, and leave out bonds to metals.", "A label such as C1 counts that element's sites, in the structure's order.", "The formation energy is relative to graphite, H₂ molecules, O₂ molecules, N₂ molecules and Cl₂ molecules.", "Our list of phases has no other structure of this formula, so none was compared."], "caution": "Some of these results are doubtful; see the notes after them.", "structure": {"cell": {"a": 7.068, "b": 7.851, "c": 13.571, "alpha": 88.35, "beta": 74.29, "gamma": 62.05}, "sites": [["C", "2i", 0.0074, 0.3325, 0.2521], ["C", "2i", 0.0464, 0.6674, 0.2274], ["C", "2i", 0.0494, 0.3646, 0.6754], ["C", "2i", 0.0693, 0.5324, 0.6643], ["C", "2i", 0.1041, 0.3643, 0.1539], ["C", "2i", 0.1241, 0.535, 0.1407], ["C", "2i", 0.2758, 0.2114, 0.9747], ["C", "2i", 0.2987, 0.8988, 0.9303], ["C", "2i", 0.3381, 0.7623, 0.8494], ["C", "2i", 0.3345, 0.9427, 0.4141], ["C", "2i", 0.3425, 0.0569, 0.9016], ["C", "2i", 0.3641, 0.8081, 0.3382], ["C", "2i", 0.4067, 0.077, 0.3855], ["C", "2i", 0.425, 0.7759, 0.7487], ["C", "2i", 0.4524, 0.0611, 0.7955], ["C", "2i", 0.4681, 0.8059, 0.2358], ["C", "2i", 0.4891, 0.9209, 0.7185], ["H", "2i", -0.0046, 0.2001, 0.2621], ["H", "2i", 0.0604, 0.7989, 0.2168], ["H", "2i", 0.1104, 0.2595, 0.6093], ["H", "2i", 0.1648, 0.0965, 0.092], ["H", "2i", 0.2151, 0.6961, 0.0444], ["H", "2i", 0.2526, 0.9419, 0.4941], ["H", "2i", 0.297, 0.3352, 0.9517], ["H", "2i", 0.2967, 0.6472, 0.8709], ["H", "2i", 0.3027, 0.7048, 0.3592], ["H", "2i", 0.3812, 0.1861, 0.4422], ["H", "2i", 0.452, 0.6711, 0.6888], ["H", "2i", 0.4824, 0.7021, 0.1795], ["O", "2i", 0.2175, 0.564, 0.0468], ["O", "2i", 0.2253, 0.8805, 0.0256], ["N", "2i", 0.1798, 0.219, 0.074], ["Cl", "2i", 0.1965, 0.573, 0.544]], "relaxed_in": "r²SCAN+rVV10", "before_relaxation": {"source": "a measured one from the Crystallography Open Database", "space_group": "P-1", "cell": {"a": 7.293, "b": 7.865, "c": 13.628, "alpha": 88.97, "beta": 74.67, "gamma": 63.88}, "sites": [["C", "2i", 0.0084, 0.331, 0.2518], ["C", "2i", 0.0343, 0.6675, 0.2299], ["C", "2i", 0.0609, 0.3661, 0.6751], ["C", "2i", 0.0723, 0.5363, 0.6658], ["C", "2i", 0.1025, 0.3639, 0.1561], ["C", "2i", 0.1148, 0.5358, 0.1445], ["C", "2i", 0.2772, 0.2089, 0.9784], ["C", "2i", 0.2987, 0.9007, 0.9334], ["C", "2i", 0.3418, 0.7625, 0.8539], ["C", "2i", 0.3422, 0.9437, 0.4064], ["C", "2i", 0.3425, 0.0574, 0.9054], ["C", "2i", 0.375, 0.8071, 0.3322], ["C", "2i", 0.4072, 0.0801, 0.378], ["C", "2i", 0.4303, 0.7717, 0.7549], ["C", "2i", 0.4525, 0.0598, 0.8], ["C", "2i", 0.4753, 0.8039, 0.2319], ["C", "2i", 0.4906, 0.9181, 0.7245], ["H", "2i", 0.0002, 0.2167, 0.2599], ["H", "2i", 0.0447, 0.7811, 0.223], ["H", "2i", 0.1164, 0.2758, 0.6185], ["H", "2i", 0.173, 0.111, 0.088], ["H", "2i", 0.2, 0.692, 0.054], ["H", "2i", 0.2768, 0.9423, 0.4748], ["H", "2i", 0.3044, 0.3104, 0.9567], ["H", "2i", 0.308, 0.6626, 0.8706], ["H", "2i", 0.3276, 0.7159, 0.3511], ["H", "2i", 0.3833, 0.1734, 0.4274], ["H", "2i", 0.4524, 0.6799, 0.7052], ["H", "2i", 0.4964, 0.7098, 0.1838], ["O", "2i", 0.2078, 0.5665, 0.0512], ["O", "2i", 0.2199, 0.8852, 0.0278], ["N", "2i", 0.1798, 0.2194, 0.0757], ["Cl", "2i", 0.1966, 0.5793, 0.5471]]}}, "values": {"formation_energy_eV_per_atom": -0.126, "energy_above_hull_meV_per_atom": 235, "cohesive_energy_eV_per_atom": 5.31, "band_gap_eV": 1.77, "gap_is_direct": false, "least_direct_gap_eV": 1.88, "density_g_per_cm3": 1.55, "volume_Å3_per_atom": 9.64, "magnetic_order": "none", "covalent_groups_of_non_metals_per_formula_unit": {"C17H12ClNO2": 1}, "dimensions_of_bonding": 0, "is_polar": false, "nearest_neighbours_Å": {"H–N": 1.03, "H–O": 1.03, "C–H": 1.08, "C–O": 1.29, "C–N": 1.32, "C–C": 1.36, "C–Cl": 1.74}, "neighbours": {"C1, C2, C3, C9, C10, C12, C13, C14 and C16": "1 H at 1.08 to 1.09 Å and 2 C at 1.36 to 1.43 Å (C–C–C 119 to 122°)", "C4": "2 C at 1.38 and 1.39 Å (121° apart) and 1 Cl at 1.74 Å", "C5": "1 N at 1.40 Å and 2 C at 1.40 and 1.41 Å", "C6 and C8": "1 O at 1.29 to 1.33 Å and 2 C at 1.40 to 1.43 Å", "C7": "1 H at 1.08 Å, 1 N at 1.32 Å and 1 C at 1.40 Å (N–C–C 124°)", "C11, C15 and C17": "3 C at 1.40 to 1.45 Å", "H1, H2, H3, H6, H7, H8, H9, H10, H11 and H12": "1 C at 1.08 to 1.09 Å", "H4": "1 N at 1.03 Å, facing 1 O at 1.75 Å (N–H···O 137°)", "H5": "1 O at 1.03 Å, facing 1 O at 1.49 Å (O–H···O 172°)", "O1": "1 H at 1.03 Å and 1 C at 1.33 Å", "O2": "1 C at 1.29 Å", "N": "1 H at 1.03 Å and 2 C at 1.32 and 1.40 Å (C–N–C 129°)", "Cl": "1 C at 1.74 Å"}, "lowest_mixture_of_other_formulas": [{"formula": "C", "share_of_atoms": 0.485}, {"formula": "H2O", "space_group": "R-3", "share_of_atoms": 0.182, "formation_energy_eV_per_atom": -1.067, "structure_is_from": "the Materials Project"}, {"formula": "NH4Cl", "space_group": "P-43m", "share_of_atoms": 0.182, "formation_energy_eV_per_atom": -0.706, "structure_is_from": "the Materials Project"}, {"formula": "CH4", "space_group": "I-43m", "share_of_atoms": 0.151, "formation_energy_eV_per_atom": -0.258, "structure_is_from": "the Materials Project"}], "energy_above_that_mixture_meV_per_atom": 235}, "measured": ["Measured at an unlisted temperature: a = 7.293 Å, b = 7.865 Å, c = 13.628 Å, α = 88.97°, β = 74.67° and γ = 63.88° (Acta Crystallographica E, 2004; COD 2203963). The relaxed volume is 5.4% smaller. In the measured cell, the relaxed fractional coordinates put every atom but H within 0.11 Å of its measured place, and every H within 0.28 Å. A measured place of H is often rough, above all where it was found with X-rays, which hardly see H and put it too near the atom that it is bonded to."], "notes_on_the_results": {"notes": ["DFT reaches this structure both by itself and after a learned potential has taken the relaxation's first steps. No distortion of lower symmetry was looked for, except any that an order of spins or orbitals brings, so the crystal may be unstable against one.", "Its volume ends 5% smaller than in the measured structure from which it began. The calculation leaves out thermal and zero-point expansion.", "The strongest bonds, judged by their lengths, form separate C₁₇H₁₂O₂NCl groups, and the shortest contact between those is H–O at 1.49 Å. Between atoms other than H it is O–O at 2.52 Å.", "No moments survive from a start with parallel spins.", "The band gap is indirect, from the zone-boundary point k = (0, 0.5, −0.5) to the zone-boundary point k = (0.5, 0.5, 0). The least direct gap lies at a point near k = (0.22, 0.43, −0.36). Here k is in the reciprocal axes of the conventional cell.", "In our tests on crystals of molecules, so narrow a gap in r²SCAN+rVV10 was typically 25 to 40% narrower than HSE06's, which may itself be too narrow."]}, "run_times": {"relaxation_and_ground_state": ["The learned potential PET-MAD, first guess at the structure, which DFT may not use (66 atoms): 78 s on 4 vCPUs (AMD EPYC).", "r²SCAN+rVV10 single point, 2 runs (66 atoms, 18 k-points, spin-polarised): 11 to 41 s each on 16 vCPUs.", "r²SCAN+rVV10 relaxation, 4 runs (66 atoms): from 9 s (18 k-points, 2 steps) to 64 s (80 k-points, 2 steps) on 16 vCPUs, summing to 2.3 min.", "r²SCAN+rVV10 single point with band energies, 2 runs (66 atoms, 18 k-points): 18 s (bands at 53 k-points) and 21 s (bands at 29 k-points) on 16 vCPUs.", "Together these used 66 vCPU-minutes."]}}